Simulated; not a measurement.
{"material": "amorphous Al₄₂Ba₃₄B₂₄ oxynitride with 11% N", "nominal_atomic_percent": {"Al": 18.58, "B": 10.62, "Ba": 15.04, "N": 6.13, "O": 49.63}, "how_its_cells_were_made": "The learned potential PET-MAD-S 1.6 cooled 6 melts of about 100 atoms (starting temperature 3700 to 4400 K) at 100 to 120 K/ps, with its pressure corrected to DFT's, to 45% of their starting temperature, and then to 300 K in a few ps. VASP, in r²SCAN+rVV10 without spin, then relaxed each glass's atoms and volume at 0 K. Springs kept the hot anions from pairing. So fast a quench leaves more disorder than a real glass has, and the composition may really crystallise or unmix.", "caution": "Some of these results are doubtful; see the notes after them.", "cell": "Number 6 of 6. One cell's values scatter about the glass's.", "atoms_in_the_cell": {"Al": 19, "B": 11, "Ba": 15, "N": 6, "O": 51}, "structure": {"method": "A learned potential's quench, last relaxed in r²SCAN+rVV10 by our DFT code.", "cubic_cell_side_angstrom": 11.419, "positions_angstrom": {"Al": [[4.81, 7.2, 5.66], [6.68, 11.39, 2.38], [10.89, 6.94, 10.74], [5.55, 0.81, 9.45], [8.53, 1.44, 7.86], [7.24, 10.67, 11.22], [9.32, 4.43, 10.79], [11.08, 2.33, 9.17], [4.86, 5.45, 8.19], [1.79, 1.19, 4.2], [10.25, 5.49, 2.02], [5.9, 0.77, 6.39], [8.48, 0.94, 4.65], [7.27, 3.26, 9.01], [10.75, 6.08, 4.35], [1.9, 8.77, 9.84], [2.35, 6.39, 3.61], [9.95, 9.69, 10.41], [3.5, 7.8, 0.91]], "B": [[5.15, 3.51, 7.11], [8.72, 9.28, 8.61], [1.72, 3.61, 2.83], [11.02, 11.09, 4.03], [5.99, 6.56, 3.31], [0.56, 11.38, 10.15], [5.74, 9.33, 1.5], [4.08, 6.14, 10.21], [7.78, 3.65, 4.58], [2.99, 8.72, 7.15], [4.79, 0.84, 3.81]], "Ba": [[3.41, 0.26, 0.61], [8.27, 8.76, 4.61], [7.43, 6.99, 0.25], [1.28, 6.16, 7.3], [6.83, 3.21, 1.33], [2.79, 1.91, 7.95], [3.3, 9.7, 4.17], [5.69, 8.97, 8.66], [0.0, 10.5, 6.85], [10.51, 1.78, 1.7], [10.92, 3.1, 5.78], [0.23, 8.72, 2.19], [1.68, 4.36, 11.04], [8.22, 5.87, 7.36], [4.44, 3.92, 4.3]], "N": [[5.91, 3.98, 8.19], [8.37, 2.63, 3.99], [8.18, 9.84, 9.88], [5.14, 10.36, 2.21], [0.73, 0.04, 3.23], [5.92, 7.5, 4.23]], "O": [[5.7, 1.48, 2.99], [11.39, 6.02, 0.77], [2.59, 9.0, 0.01], [10.19, 1.09, 8.21], [10.93, 11.04, 10.99], [4.18, 8.73, 6.4], [0.85, 7.36, 9.76], [3.35, 5.52, 9.19], [8.06, 8.81, 7.51], [10.12, 9.17, 8.7], [0.93, 1.27, 9.97], [7.75, 0.78, 6.35], [1.67, 2.98, 4.08], [9.72, 6.87, 3.08], [5.36, 6.44, 9.83], [7.15, 9.46, 1.16], [5.21, 0.13, 7.85], [3.5, 6.28, 0.01], [3.09, 8.55, 8.53], [5.2, 0.13, 4.93], [7.21, 1.47, 9.12], [3.46, 1.01, 3.55], [6.05, 5.63, 2.43], [3.45, 6.32, 4.98], [8.64, 3.21, 7.86], [4.33, 1.82, 10.15], [9.03, 4.66, 1.12], [7.63, 4.1, 10.46], [1.82, 8.76, 6.53], [0.63, 3.45, 8.23], [10.24, 0.7, 4.7], [10.42, 3.11, 10.61], [5.63, 10.87, 10.55], [2.39, 4.83, 2.76], [10.6, 9.81, 4.3], [1.26, 10.4, 9.48], [10.13, 8.35, 0.06], [10.88, 4.58, 3.38], [10.35, 5.78, 6.0], [7.84, 11.1, 3.65], [4.0, 4.28, 6.85], [1.66, 0.91, 5.92], [5.2, 8.18, 0.97], [9.66, 5.95, 9.97], [0.84, 6.92, 4.26], [2.76, 7.67, 2.48], [1.41, 2.91, 1.7], [7.17, 4.63, 5.1], [7.52, 0.64, 0.91], [5.57, 6.61, 7.1], [5.32, 2.41, 6.3]]}}, "density": {"method": "The volume that VASP's r²SCAN+rVV10 gave after the learned potential's quench.", "known_error": "It was 4% from the measured density (root mean square) in 45 oxide glasses and dense films.", "g_per_cm3": 4.01}, "thermal_conductivity": {"method": "Calculated by the harmonic theory of Allen and Feldman, in r²SCAN+rVV10 without spin, by our plane-wave PAW DFT code. That relaxed the cell's atoms again at its volume, to 0.003 eV/Å, and found its force constants by perturbation theory, at 500 eV and Γ. They were interpolated to 4×4×4 wavevectors, with the long-ranged forces of the Born charges. A mode's diffusivity sums its couplings to the others by the heat flux, and we gave that sum's delta function a Gaussian's standard deviation of 1.2 meV, which is four spacings of the lower half of the modes. The modes have Bose–Einstein statistics, and the structure is frozen at every temperature. Anharmonicity, the long free paths of sound waves, any electrons' heat and a film's interfaces are left out.", "known_error": "It usually reads low, and it failed its check on films. For about 55 bulk oxide glasses at room temperature, it gave a median 0.8 of the measured value, and 0.65 to 1.1 for eight in ten. About a quarter of those were measured as diffusivities, which we multiplied by our own heat capacities. For 19 oxide and nitride films the median was 0.8 too, but that range was 0.5 to 1.6, and it predicted the changes between one laboratory's films no better than assuming none. In–Zn and In–Ga–Zn oxides read 0.45 to 0.75, and no oxide of Hf or Zr could be checked. Other temperatures are nearly unchecked, and the cold values can be much lower still, as Si₃N₄'s was at 100 K.", "at_300_k_w_per_m_k": 0.547, "along_x_y_and_z_at_300_k_w_per_m_k": [0.54, 0.519, 0.582], "by_temperature_w_per_m_k": {"100 K": 0.311, "150 K": 0.407, "200 K": 0.471, "250 K": 0.515, "300 K": 0.547, "400 K": 0.588, "500 K": 0.612, "600 K": 0.627}}, "dielectric_response": {"method": "Perturbation theory in r²SCAN+rVV10 by our DFT code, on a shifted 2×2×2 mesh, with the ions' part from the harmonic modes at Γ. One soft mode can dominate that part in a cell.", "known_error": "These weren't themselves checked against measurements. In 356 oxide cells both constants were a median 2% above those of a method in VASP, whose static constant erred by about 25% against measured oxides. That one was 1.6 to 1.8 times too high for five of nine films with much La or Zr, and only 0.4 to 0.6 of the four highest measured constants, those of Nb₂O₅, SrTa₂O₆, LaLuO₃ and a bismuth borate.", "electronic_dielectric_constant": 2.98, "static_dielectric_constant": 10.5, "mean_born_charges_e": {"Al": 2.53, "B": 1.84, "Ba": 2.66, "N": -2.09, "O": -1.87}}, "notes_on_the_results": {"caution": ["In this cell, as last relaxed in r²SCAN+rVV10 by our DFT code, boron has only two neighbours within 2 Å at 2 of 11 sites. The learned potential's fast quench often leaves such atoms, which a real glass needn't have. In r²SCAN+rVV10, cells with them typically have a harmonic mode at 1,800 to 2,100 cm⁻¹, which cells without them lack."]}, "run_times": ["r²SCAN+rVV10 relaxation, perturbation theory with a field and Allen–Feldman sums in our DFT code (102 atoms): 444 s on 16 vCPUs (AMD EPYC)."]}